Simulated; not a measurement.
{"formula": "La2NiIr4Ge3", "space_group": "P-4m2", "property": "orbital make-up of the electronic states", "method": {"name": "r²SCAN, with Löwdin's projections of the states", "program": "our DFT code", "known_error": "In our tests on 61 crystals, our DFT code and VASP agreed within 0.05 eV on a centre and 1 point on a share nine times in ten, but another choice of orbitals often changes a share by 10 to 60% of itself, and typically moves a centre by 0.1 eV, or by 0.3 for an early metal's d and 0.7 for a metal's p."}, "notes": ["Our DFT code projects the states on free atoms' orbitals, made orthogonal by Löwdin's method, and our own script averages over energy, so counts and shares are approximate.", "A shell's centre is the mean energy of the middle 80% of its filled states, over all its element's atoms, and its marks are the means around their 10% and 90% points. Its count includes its share of the bonds, so a formally empty shell has one too.", "Energies are from the Fermi level, and states are counted down to −12 eV, or −17 for La 5d, Ge 4s and Ge 4p. A shell may have gaps between its marks, so its centre is a mean and needn't be a level. Weight in a distant band can pull a mark far out, and the centre too.", "Densities of states are of both spins, and are converged to about 5%, except beside narrow peaks and in dips. Those at the Fermi level are averaged over about 0.1 eV, so beside a steep edge they take in its tail.", "The rest of the states lies in shells that aren't named, such as most elements' outer s, or in no orbital, as between the atoms. Most metals' empty p shells aren't projected on, so their neighbours' counts and shares take in part of that weight.", "The d shell of La is wide enough to take in part of the neighbours' states, so its weight in the filled states and at the Fermi level can be too high.", "The f shell of La is empty in the free atom, so its count is mixed in from other states, and its weight in the filled states and at the Fermi level depends much on the projection.", "These states are calculated without spin–orbit coupling, which would split Ir 5d.", "The remaining notes are on the crystal's structure and ground state.", "r²SCAN can give a metal moments that are too large, or that the real one lacks, and can choose the wrong order."], "caution": "The crystal's structure or ground state is in some doubt; see the notes after the results.", "structure": {"cell": {"a": 4.22, "c": 10.278}, "sites": [["La", "2g", 0, 0.5, 0.243], ["Ni", "1a", 0, 0, 0], ["Ir", "1c", 0.5, 0.5, 0.5], ["Ir", "1d", 0, 0, 0.5], ["Ir", "2g", 0, 0.5, 0.8706], ["Ge", "1b", 0.5, 0.5, 0], ["Ge", "2g", 0, 0.5, 0.6293]], "relaxed_in": "r²SCAN", "starting_structure": "a calculated one from the Alexandria database"}, "values": {"filled_shells": {"La 5d": {"electrons_per_atom": 2.1, "centre_eV": -2.94, "lower_mark_eV": -7.8, "upper_mark_eV": -0.5}, "La 4f": {"electrons_per_atom": 0.2, "centre_eV": -2.11, "lower_mark_eV": -4.9, "upper_mark_eV": -0.3}, "Ni 3d": {"electrons_per_atom": 8.8, "centre_eV": -1.87, "lower_mark_eV": -3.6, "upper_mark_eV": -0.6}, "Ir 5d": {"electrons_per_atom": 8.1, "centre_eV": -2.98, "lower_mark_eV": -5.1, "upper_mark_eV": -1.1}, "Ge 4s": {"electrons_per_atom": 1.4, "centre_eV": -9.54, "lower_mark_eV": -10.6, "upper_mark_eV": -4.2}, "Ge 4p": {"electrons_per_atom": 2.8, "centre_eV": -4.08, "lower_mark_eV": -6.3, "upper_mark_eV": -1.0}}, "states_at_the_fermi_level_per_eV_per_atom": 0.49, "mean_states_per_eV_per_atom_in_ranges_from_the_fermi_level": {"−1.5 to 0 eV": 0.83, "−0.3 to 0 eV": 0.48, "0 to 0.3 eV": 0.62, "0 to 1.5 eV": 0.55}, "shares_at_the_fermi_level_percent": {"Ir 5d": 30, "Ni 3d": 20, "La 5d": 19, "Ge 4p": 17, "La 4f": 3, "Ge 4s": 3, "the rest": 9}, "states_at_the_fermi_level_per_eV_per_atom_of_its_element": {"La 5d": 0.46, "La 4f": 0.075, "Ni 3d": 0.99, "Ir 5d": 0.37, "Ge 4s": 0.049, "Ge 4p": 0.27}}, "ground_state": {"method": "r²SCAN", "program": "our DFT code", "energy_above_hull_meV_per_atom": 28, "magnetic_order": "antiferromagnetic", "kind_of_order_is_decided_in_this_method": false}, "notes_on_the_results": {"notes": ["Within 1.5 eV of the Fermi level the density of states, per eV and atom and averaged over about 0.1 eV, is highest (1.09) at −1.00 eV. Within 1.5 eV of the Fermi level it is lowest (0.31) at +0.65 eV.", "The remaining notes are on the crystal's structure and ground state.", "The magnetic order is undecided, since the lowest states are too close to rank with confidence."]}, "run_times": {"this_property": ["Our DFT code, r²SCAN single point with density of states (20 atoms, 243 k-points, 1,024-point k-mesh for the density of states, spin-polarised): 2.7 min on 16 vCPUs (AMD EPYC)."]}}